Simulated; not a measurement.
{"conductor": "Cu (fcc)", "grain_boundary": "asymmetric 52.2° boundary (3 -4 0)/(2 -11 10) (Σ75)", "guest": "N", "series": ["N at the asymmetric 52.2° boundary (3 -4 0)/(2 -11 10) (Σ75) of Cu (fcc)", "8.34 guests per nm² at the asymmetric 52.2° boundary (3 -4 0)/(2 -11 10) (Σ75) of Cu (fcc)"], "method_of_the_energies": "Plane-wave PAW DFT in our DFT code, at 0 K, without vibrations or spin–orbit coupling. The periodic cell has 259 atoms, and two boundaries about 16 Å apart, which an inversion makes alike. r²SCAN relaxed its atoms (to 0.015 eV/Å, on a coarser mesh, and without the program's test for saddles) and its third vector. The energies are single points on a mesh of 20 k-points in the whole zone, in a single layer along the normal, with a Gaussian smearing of 0.15 eV extrapolated to none, and with the search for lower electronic states on. Those in PBEsol and RPBE are on r²SCAN's structures, scaled evenly to each method's own bulk volume. The plane waves fade out smoothly around 540 eV in r²SCAN, 510 eV in PBEsol and 510 eV in RPBE. The segregation energy is the mean cost of moving a guest to the boundary from the perfect crystal, so a negative one favours the boundary. In the perfect crystal the guest has the lowest of 3 forms that r²SCAN relaxed, in holes that a learned potential proposed or in an atom's place. That cell is fixed, and has 144 sites and 78 k-points. Any of the host's atoms that are gained or lost count at the bulk's energy. The clean boundary has the same cutoffs and k-points.", "method_of_the_resistance": "Landauer transmission at zero bias between two semi-infinite perfect crystals, from plane-wave PAW DFT in our DFT code, in r²SCAN, PBEsol and LAK (the meta-GGA of Lebeda, Aschebrock and Kümmel), all on one structure. The junction's potential comes from a slab of 383 atoms, with about 15 Å or more of each crystal, k-points that span 38 Å or more, a Gaussian smearing of 0.1 eV and no search for lower electronic states. Each crystal's potential comes from a bulk run of its own. The plane waves fade out smoothly around 540 eV in r²SCAN, 510 eV in PBEsol and 570 eV in LAK. The conductance per area, G, is averaged over the electrons' energies at 300 K, with the atoms at rest, and is summed over 62 inequivalent k-points in r²SCAN, on a fixed mesh of 12×10. With G₁ and G₂ the perfect crystals' ballistic conductances, the specific resistance is 1/G − (1/G₁ + 1/G₂)/2, a formula that takes the arriving electrons' directions to be randomised. 1 fΩ m² is 10⁻¹⁵ Ω m². The junction is one boundary of the periodic cell, cut midway to the next on each side, and not relaxed again. The program's second, refined self-consistent run was left out.", "structure_found_by": "The clean boundary is the lowest that r²SCAN relaxed after a search on learned potentials. Each of its repeats was given 8 guests. 2 independent searches, and one more from their best, made 2,958 trials on the learned NEP89 and PET-MAD-XS, many with annealing, that varied the guests' places and the host's atoms. The learned PET-MAD ranked the best, and another learned potential annealed the lowest again. r²SCAN relaxed 13 candidates, and this is the lowest that ended soundly, as the relaxation's mesh ranked them. No larger repeat was tried, and the search kept the boundary to a layer about 10 Å thick. The host could rebuild, so the added resistance includes any change of the host's own form, and the segregation energy any gain that the clean boundary's search had missed.", "tests": "For three lone O and C atoms at such boundaries in Ru and Cu, finer meshes at the boundary changed the segregation energy by at most 0.025 eV (2.5%). A finer sum over k-points, with 15 Å of each crystal in place of 11, changed the added resistance by at most 3% of itself. Thicker grains weren't tested with a guest. Without one, grains about 1.7 times as thick changed the resistance by 7% in MoSi2, by 4% in Cu and by under 2% in seven other conductors. On 15 ordered grain boundaries in 11 conductors, 25 Å of each crystal in the slab changed the resistance by at most 0.5%. As a second code, SIESTA with TBtrans repeated 21 of our smaller general boundaries and faults in PBEsol, on the same structures and by the same formula. Of those, 9 had guests, and all were drawn at random. Our DFT code's whole resistance differed from SIESTA's by a median 0.9%, and by at most 19%.", "lab_check": "We found no usable measurement of what a known amount of an impurity adds to a boundary's resistance. On elemental metals' clean boundaries this method missed its lab check, as in earlier studies, since real polycrystals resisted up to several times as much. These energies haven't been compared with measurements.", "geometry": {"chosen": "At random, from the boundaries with unlike planes on the two sides that fit a small periodic cell, are turned by over 15° and lie over 10° from a symmetric one, leaving out those near Σ3 to Σ11. It stands for a general boundary, but isn't a draw from a real film's.", "lower grain": {"plane": "(3 -4 0)", "along_x": "[4 3 1]"}, "upper grain": {"plane": "(2 -11 10)", "along_x": "[5 0 -1]"}, "disorientation_deg": 52.2, "that_smallest_equivalent_rotation's_axis_from_the_boundary's_normal_deg": 90, "sigma": 75, "largest_strain_of_either_grain_in_the_plane_percent": 0.0, "r²SCAN_lattice_constants_A": [3.576, 3.576, 3.576]}, "doubts": ["Some of these results are doubtful; see the notes after them."], "guests_per_nm2": 8.34, "segregation_energy_eV": {"r²SCAN": -0.88, "PBEsol": -0.84, "RPBE": -0.87}, "resistance": {"r²SCAN": {"specific_resistance_fOhm_m2": 1.07, "conductance_per_fOhm_m2": 0.5188, "perfect_crystal's_ballistic_conductance_per_fOhm_m2": 1.17, "percent_of_channels_reflected": 55.6, "percent_that_must_reflect_for_want_of_a_channel_at_the_same_wavevector_of_this_cell": 3.0, "change_in_the_resistance_on_every_other_k_point_percent": -0.6}, "PBEsol": {"specific_resistance_fOhm_m2": 1.04, "conductance_per_fOhm_m2": 0.5283, "perfect_crystal's_ballistic_conductance_per_fOhm_m2": 1.17, "percent_of_channels_reflected": 54.8, "percent_that_must_reflect_for_want_of_a_channel_at_the_same_wavevector_of_this_cell": 3.0, "change_in_the_resistance_on_every_other_k_point_percent": -0.6}, "LAK": {"specific_resistance_fOhm_m2": 1.11, "conductance_per_fOhm_m2": 0.5091, "perfect_crystal's_ballistic_conductance_per_fOhm_m2": 1.17, "percent_of_channels_reflected": 56.3, "percent_that_must_reflect_for_want_of_a_channel_at_the_same_wavevector_of_this_cell": 3.0, "change_in_the_resistance_on_every_other_k_point_percent": -0.7}}, "its_range_across_methods_as_percent_of_their_mean": 6.5, "resistivity_that_one_such_boundary_across_a_line_every_10_nm_would_add_uOhm_cm": {"r²SCAN": 10.7, "PBEsol": 10.4, "LAK": 11.1}, "the_clean_boundary": {"r²SCAN_energy_J_m2": 0.93, "specific_resistance_fOhm_m2": {"r²SCAN": 0.196, "PBEsol": 0.195, "LAK": 0.202}}, "added_resistance": {"fOhm_m2": {"r²SCAN": 0.876, "PBEsol": 0.842, "LAK": 0.905}, "as_percent_of_the_clean": {"r²SCAN": 447.1, "PBEsol": 431.6, "LAK": 448.5}, "agreement": "Every method has the resistance rise.", "fOhm_m2_on_every_other_k_point": {"r²SCAN": 0.866, "PBEsol": 0.833, "LAK": 0.895}}, "the_boundary": {"about": "In r²SCAN, against the perfect crystal with as many atoms. An atom is disturbed if its dozen or so nearest neighbours lie, as a root mean square, over 0.25 Å from their places on either side. Those counts, the distances and the holes are of the host's atoms alone. A guest's neighbours reach to 1.25 times its shortest bond to another element, allowing for the atoms' sizes.", "guests": [{"height_over_the_boundary's_plane_A": 0.9, "neighbours_A": [["N", 1.17], ["Cu", 1.99], ["Cu", 2.06]], "Voronoi_volume_A3": 11.5, "Bader_charge_e": -0.34}, {"height_over_the_boundary's_plane_A": -1.9, "neighbours_A": [["Cu", 1.91], ["Cu", 1.94], ["Cu", 1.95], ["Cu", 1.96], ["Cu", 1.97], ["Cu", 2.2]], "Voronoi_volume_A3": 8.6, "Bader_charge_e": -1.23}, {"height_over_the_boundary's_plane_A": 0.5, "neighbours_A": [["Cu", 1.86], ["Cu", 1.9], ["Cu", 1.92], ["Cu", 1.96], ["Cu", 1.99]], "Voronoi_volume_A3": 8.8, "Bader_charge_e": -1.21}, {"height_over_the_boundary's_plane_A": 0.0, "neighbours_A": [["Cu", 1.86], ["Cu", 1.88], ["Cu", 1.93], ["Cu", 1.95], ["Cu", 1.96]], "Voronoi_volume_A3": 8.3, "Bader_charge_e": -1.25}, {"height_over_the_boundary's_plane_A": -0.2, "neighbours_A": [["Cu", 1.85], ["Cu", 1.96], ["Cu", 1.98], ["Cu", 2.04], ["Cu", 2.1], ["Cu", 2.24], ["Cu", 2.29]], "Voronoi_volume_A3": 8.1, "Bader_charge_e": -1.27}, {"height_over_the_boundary's_plane_A": -0.5, "neighbours_A": [["N", 1.12], ["Cu", 1.91]], "Voronoi_volume_A3": 14.0, "Bader_charge_e": -0.19}, {"height_over_the_boundary's_plane_A": 0.0, "neighbours_A": [["N", 1.17], ["Cu", 1.94], ["Cu", 1.95]], "Voronoi_volume_A3": 10.6, "Bader_charge_e": -0.39}, {"height_over_the_boundary's_plane_A": 0.5, "neighbours_A": [["N", 1.12], ["Cu", 1.91]], "Voronoi_volume_A3": 11.7, "Bader_charge_e": -0.24}], "the_guest_in_the_bulk": {"sort": "an added atom", "neighbours_A": [["Cu", 1.91], ["Cu", 1.91], ["Cu", 1.91], ["Cu", 1.91], ["Cu", 1.92], ["Cu", 1.92]], "Voronoi_volume_A3": 7.0, "Bader_charge_e": -1.26}, "host's_atoms_gained_by_each_repeat": -3, "with_the_guests": {"repeat's_area_A2": 95.9, "excess_volume_A3_per_A2": 1.1, "disturbed_atoms_per_nm2": 42.8, "thickness_of_their_layer_A": 7.6, "change_in_pairs_within_3.05_A_per_nm2": {"Cu–Cu": -35.5}, "shortest_distances_A": {"Cu–Cu": {"here": 2.37, "in_the_bulk": 2.53}}, "roomiest_hole's_distance_to_its_atoms_A": {"here": 2.8, "in_the_bulk": 1.79}}, "clean": {"repeat's_area_A2": 95.9, "excess_volume_A3_per_A2": 0.21, "disturbed_atoms_per_nm2": 38.6, "thickness_of_their_layer_A": 5.9, "change_in_pairs_within_3.05_A_per_nm2": {"Cu–Cu": -10.4}, "shortest_distances_A": {"Cu–Cu": {"here": 2.29, "in_the_bulk": 2.53}}, "roomiest_hole's_distance_to_its_atoms_A": {"here": 2.0, "in_the_bulk": 1.79}}}, "structure": {"repeat_in_the_plane_A": [[9.1162, 0.0, 0.0], [2.1037, 10.5187, 0.0]], "lower_crystal": {"fills_the_heights_below_A": -0.179, "vectors_A": [[0.7012, 3.5062, 0.0], [-8.415, 3.5062, 0.0], [-2.4544, 0.4909, 0.3576]], "atoms_A": [["Cu", 0.701, 3.506, 0.0]]}, "atoms_between_A": [["Cu", 0.7, 3.506, -0.007], ["Cu", 0.0, 0.0, 0.0], ["Cu", 1.404, 7.013, 0.007], ["Cu", 8.065, 7.503, 0.343], ["Cu", 6.662, 0.491, 0.356], ["Cu", 7.358, 3.999, 0.382], ["Cu", 5.607, 7.999, 0.697], ["Cu", 4.91, 4.482, 0.71], ["Cu", 4.208, 0.983, 0.745], ["Cu", 2.459, 4.986, 1.054], ["Cu", 1.752, 1.47, 1.073], ["Cu", 3.158, 8.476, 1.074], ["Cu", 8.409, 1.964, 1.42], ["Cu", 9.815, 8.977, 1.425], ["Cu", 9.115, 5.471, 1.44], ["Cu", 7.353, 9.465, 1.762], ["Cu", 6.663, 5.965, 1.789], ["Cu", 5.965, 2.45, 1.823], ["Cu", 4.212, 6.451, 2.125], ["Cu", 4.901, 9.953, 2.14], ["Cu", 3.504, 2.943, 2.161], ["Cu", 1.049, 3.446, 2.463], ["Cu", 2.45, 10.437, 2.491], ["Cu", 1.756, 6.939, 2.502], ["Cu", 8.411, 7.439, 2.838], ["Cu", 6.991, 0.412, 2.845], ["Cu", 7.726, 3.942, 2.912], ["Cu", 5.264, 4.425, 3.192], ["Cu", 5.952, 7.93, 3.202], ["Cu", 4.557, 0.887, 3.264], ["Cu", 2.81, 4.921, 3.558], ["Cu", 2.095, 1.39, 3.571], ["Cu", 3.504, 8.395, 3.584], ["Cu", 8.753, 1.898, 3.88], ["Cu", 10.148, 8.888, 3.912], ["Cu", 9.485, 5.432, 3.953], ["Cu", 7.028, 5.924, 4.291], ["Cu", 7.692, 9.365, 4.292], ["Cu", 6.346, 2.393, 4.347], ["Cu", 4.527, 6.38, 4.646], ["Cu", 3.829, 2.872, 4.662], ["Cu", 5.229, 9.872, 4.663], ["Cu", 1.371, 3.399, 4.895], ["Cu", 2.801, 10.315, 5.002], ["Cu", 2.085, 6.879, 5.05], ["Cu", 7.356, 0.326, 5.295], ["Cu", 8.724, 7.364, 5.349], ["Cu", 8.178, 3.991, 5.513], ["Cu", 5.677, 4.463, 5.649], ["Cu", 6.248, 7.853, 5.684], ["Cu", 4.888, 0.734, 5.777], ["Cu", 2.401, 1.37, 6.039], ["Cu", 3.02, 4.807, 6.073], ["Cu", 3.84, 8.294, 6.098], ["N", 5.099, 2.663, 6.136], ["Cu", 9.082, 1.743, 6.269], ["Cu", 10.441, 8.836, 6.352], ["Cu", 9.859, 5.609, 6.749], ["Cu", 7.27, 5.963, 6.854], ["Cu", 6.82, 2.333, 6.893], ["Cu", 4.64, 6.126, 7.196], ["Cu", 1.362, 3.39, 7.327], ["N", 6.956, 10.47, 7.519], ["Cu", 3.684, 10.195, 7.662], ["Cu", 4.761, 3.642, 7.778], ["N", 1.515, 1.51, 7.872], ["Cu", 8.931, 7.582, 7.944], ["Cu", 2.352, 7.176, 8.051], ["N", 3.879, 8.385, 8.051], ["N", 9.665, 9.37, 8.059], ["Cu", 8.246, 4.008, 8.098], ["Cu", 5.636, 7.869, 8.492], ["N", 7.047, 10.014, 8.539], ["N", 7.245, 6.946, 8.554], ["Cu", 8.455, 1.55, 8.585], ["Cu", 2.763, 4.859, 8.604], ["Cu", 3.019, 2.341, 8.86], ["N", 9.989, 10.114, 8.895], ["Cu", 6.193, 5.334, 9.06], ["Cu", 6.5, 2.821, 9.364], ["Cu", 9.748, 5.793, 9.404], ["Cu", 0.882, 3.406, 9.813], ["Cu", 1.337, 0.923, 9.88], ["Cu", 3.713, 8.932, 9.898], ["Cu", 4.057, 6.431, 9.995], ["Cu", 4.422, 3.948, 10.195], ["Cu", 7.158, 9.552, 10.387], ["Cu", 7.653, 7.025, 10.425], ["Cu", 4.712, 1.515, 10.432], ["Cu", 7.928, 4.478, 10.659], ["Cu", 10.656, 10.036, 10.764], ["Cu", 1.89, 7.468, 10.832], ["Cu", 8.262, 2.039, 10.944], ["Cu", 2.305, 5.004, 11.119], ["Cu", 2.652, 2.513, 11.335], ["Cu", 5.48, 8.001, 11.386], ["Cu", 2.988, -0.013, 11.392], ["Cu", 5.82, 5.519, 11.577], ["Cu", 6.152, 3.036, 11.803], ["Cu", 6.495, 0.542, 11.825], ["Cu", 8.968, 8.55, 11.866], ["Cu", 9.323, 6.041, 12.006], ["Cu", 9.677, 3.564, 12.285], ["Cu", 3.307, 9.037, 12.308], ["Cu", 0.894, 1.024, 12.316], ["Cu", 3.703, 6.558, 12.482], ["Cu", 4.046, 4.073, 12.715], ["Cu", 6.876, 9.562, 12.834], ["Cu", 4.392, 1.551, 12.865], ["Cu", 7.234, 7.065, 12.944], ["Cu", 7.563, 4.578, 13.177], ["Cu", 10.35, 10.086, 13.306], ["Cu", 7.899, 2.077, 13.354], ["Cu", 1.592, 7.576, 13.411], ["Cu", 1.95, 5.098, 13.645], ["Cu", 2.294, 2.585, 13.81], ["Cu", 2.637, 0.074, 13.861], ["Cu", 5.101, 8.1, 13.889], ["Cu", 5.459, 5.609, 14.094], ["Cu", 5.792, 3.111, 14.271], ["Cu", 6.156, 0.601, 14.341], ["Cu", 8.619, 8.612, 14.399], ["Cu", 8.966, 6.114, 14.555], ["Cu", 9.31, 3.62, 14.761], ["Cu", 0.544, 1.111, 14.81], ["Cu", 2.992, 9.127, 14.84], ["Cu", 3.35, 6.636, 15.0], ["Cu", 3.69, 4.139, 15.219], ["Cu", 6.51, 9.64, 15.328], ["Cu", 4.04, 1.63, 15.335], ["Cu", 6.859, 7.147, 15.468]], "upper_crystal": {"fills_the_heights_above_A": 15.58, "vectors_A": [[9.1162, 0.0, 0.0], [2.1037, 10.5187, 0.0], [0.3506, -2.5011, 0.1192]], "atoms_A": [["Cu", 6.854, 7.148, 15.52]]}}, "notes_on_the_results": {"doubts": ["The host has changed its form, which the added resistance includes. With the guests taken out again, r²SCAN relaxes it to 2.22 eV a repeat above the clean form, where it has 0.252 fΩ m² against the clean form's 0.196.", "Fewer than two of the independent searches ended on a form that r²SCAN puts within 0.03 J/m² of this one, so a lower one may well exist."]}, "run_times": ["search for the boundary's low forms, on the learned potentials NEP89, PET-MAD-XS and PET-MAD, 3 runs: 4,242 to 4,349 s each on 32 vCPUs (AMD EPYC, Intel Xeon).", "anneals by molecular dynamics, and relaxations with a learned potential, and not DFT (263 atoms): 696 s on one shared H100.", "r²SCAN relaxation of a form of the boundary, in our DFT code, 13 runs (259 to 265 atoms): 17 to 33 s each on one H100.", "r²SCAN single points of the grains' perfect crystals, in our DFT code, 2 runs (1 atoms): 8 to 14 s each on one H200.", "r²SCAN relaxation of the clean boundary, in our DFT code (249 atoms): 11 s on one H200.", "relaxations of the guest in the perfect crystal's holes, on the learned potential PET-MAD (145 atoms): 113 s on 32 vCPUs (AMD EPYC).", "r²SCAN relaxation of the guest in the perfect crystal, in our DFT code, 3 runs (144 to 145 atoms): 12 to 23 s each on one H200.", "r²SCAN single point of the perfect supercell, in our DFT code (144 atoms): 45 s on 16 vCPUs (AMD EPYC).", "r²SCAN single point of the guest in the perfect crystal, in our DFT code (145 atoms): 91 s on one H200.", "r²SCAN single point of the perfect supercell, in our DFT code (144 atoms): 127 s on one H200.", "PBEsol relaxation of the bulk, in our DFT code (1 atoms): 6 s on 16 vCPUs (AMD EPYC).", "PBEsol single point of the guest in the perfect crystal, in our DFT code (145 atoms): 57 s on one H200.", "PBEsol single point of the perfect supercell, in our DFT code (144 atoms): 35 s on one H200.", "RPBE relaxation of the bulk, in our DFT code (1 atoms): 6 s on 16 vCPUs (AMD EPYC).", "RPBE single point of the guest in the perfect crystal, in our DFT code (145 atoms): 77 s on one H200.", "RPBE single point of the perfect supercell, in our DFT code (144 atoms): 41 s on one H200.", "r²SCAN single point of the bicrystal with its guests, in our DFT code (259 atoms): 115 s on one H100.", "PBEsol single point of the bicrystal with its guests, in our DFT code (259 atoms): 56 s on one H100.", "PBEsol single points of the grains' perfect crystals, in our DFT code (1 atoms): 14 s on one H200.", "RPBE single point of the bicrystal with its guests, in our DFT code (259 atoms): 96 s on one H100.", "RPBE single points of the grains' perfect crystals, in our DFT code (1 atoms): 12 s on one H200.", "r²SCAN single point of the bicrystal, in our DFT code (249 atoms): 128 s on one H200.", "PBEsol single point of the bicrystal, in our DFT code (249 atoms): 43 s on one H200.", "RPBE single point of the bicrystal, in our DFT code (249 atoms): 45 s on one H200.", "r²SCAN transmission in our DFT code, 2 runs (375 to 383 atoms): 268 to 319 s each on one H100.", "PBEsol transmission in our DFT code (383 atoms): 252 s on one H100.", "LAK transmission in our DFT code (383 atoms): 328 s on one H100.", "r²SCAN transmission in our DFT code (378 atoms): 236 s on one H200.", "PBEsol transmission in our DFT code (378 atoms): 226 s on one H200.", "LAK transmission in our DFT code (378 atoms): 264 s on one H200.", "r²SCAN relaxation of the boundary with its guests taken out again, in our DFT code (243 atoms): 28 s on one H100."]}